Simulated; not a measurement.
{"formula": "AcAgOS", "space_group": "P4/nmm", "property": "effective masses", "method": {"name": "r²SCAN without spin–orbit coupling or phonons, as the bare bands' conductivity masses, averaged over each edge's carriers at 300 K", "program": "The DFT code and BoltzTraP2 26.3.1", "known_error": "In our tests against HSE06 with spin–orbit coupling, r²SCAN's mean masses were 8% off for the electrons of 12 semiconductors and 13% off for the holes of nine, which were mostly too light."}, "notes": ["A carrier's mass is the harmonic mean over directions.", "The distance to the next band is the least at one k-point, among the states within 0.1 eV of the edge.", "Spin–orbit coupling on its heavy atoms can change the masses markedly.", "The remaining notes are on the crystal's structure and ground state.", "r²SCAN puts Cu's and Ag's filled d levels too high, so such a compound's gap is typically 0.6 to 1.1 eV too narrow, and can close."], "values": {"electron_mass_mₑ": 0.31, "electron_masses_by_direction_mₑ": {"in the ab plane": 0.28, "along c": 0.37}, "electron_density_of_states_mass_mₑ": 0.3, "effective_density_of_conduction_states_at_300_K_per_cm3": 4e+18, "conduction_bottom_at": "Γ", "distance_to_the_next_conduction_band_eV": 1.7, "hole_mass_mₑ": 0.9, "hole_masses_by_direction_mₑ": {"in the ab plane": 0.72, "along c": 1.8}, "hole_density_of_states_mass_mₑ": 1.7, "effective_density_of_valence_states_at_300_K_per_cm3": 5.4e+19, "valence_top_at": "Γ", "distance_to_the_next_valence_band_eV": 0.0}, "structure": {"origin_choice": 2, "cell": {"a": 4.176, "c": 9.219}, "sites": [["Ag", "2a", 0.75, 0.25, 0], ["Ac", "2c", 0.25, 0.25, 0.3587], ["O", "2b", 0.75, 0.25, 0.5], ["S", "2c", 0.25, 0.25, 0.8171]], "relaxed_in": "r²SCAN", "starting_structure": "a calculated one from the Alexandria database"}, "ground_state": {"method": "r²SCAN", "program": "dft", "energy_above_hull_meV_per_atom": 0, "magnetic_order": "none"}, "notes_on_the_results": {"notes": ["Two bands meet at the valence top, to within 5 meV."]}, "run_times": {"this_property": ["r²SCAN single point with band energies, 4 runs (8 atoms, 64 k-points): from 12 s (bands at 40 k-points) to 36 s (bands at 121 k-points) on 4 vCPUs, summing to 77 s.", "r²SCAN single point with band energies, 2 runs (8 atoms, 64 k-points, bands at 320 k-points): 8 to 17 s each on 16 vCPUs (AMD EPYC).", "BoltzTraP2, band interpolation and Boltzmann transport (8 atoms, 3 bands, 326 irreducible k-points): 10 s on 4 vCPUs (Intel Xeon).", "Together these used 12 vCPU-minutes."]}}